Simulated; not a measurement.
{"formula": "BN", "space_group": "P6_3mc", "property": "point defect", "of": {"defect": "Si on N's site"}, "method": {"name": "DD-RSH-CAM supercell at one k-point, with the atoms held where r²SCAN left them after a search in PBEsol, and corrected for its size", "program": "VASP 6.6.1, with our DFT code for the band gap and the permittivities, and pydefect 0.10.1 for the correction", "known_error": "Four deep acceptors' levels were 0.4 to 1.2 eV deeper than measured."}, "notes": ["Charges from +3 to −1 were calculated, in a supercell of 128 atoms whose images lie 9.8 Å apart. There, at one mean-value k-point, away from Γ, VASP relaxed 15 defect structures with PBEsol, and then, with r²SCAN, the best at each charge that the defect held. A relaxation stops, often at its first step in the second functional, once it is predicted to gain under 4 meV more in the first or 8 meV in the second, and that gain is counted. One that runs out of steps may have up to 50 meV left. The size correction (after Kumagai and Oba) uses a static permittivity of 6.7 to 7.2 by axis.", "Each charge's spin was chosen at a k-point that splits degenerate levels, and in PBEsol unless another came close there, so a higher one may be the true one. Only the nearest neighbours are listed, so longer bonds may be left out.", "The remaining notes are on the crystal's structure and ground state.", "The gap in r²SCAN is typically 20 to 30% too narrow, by our tests."], "caution": "Some of these results are doubtful; see the notes after them.", "structure": {"cell": {"a": 2.544, "c": 4.208}, "sites": [["B", "2b", "1/3", "2/3", 0], ["N", "2b", "1/3", "2/3", 0.3746]], "relaxed_in": "r²SCAN", "starting_structure": "a calculated one from the Materials Project"}, "values": {"host_band_gap_eV": 7.37, "stable_charges": null, "transition_levels": [{"charges": "+3/+2", "above_valence_band_eV": null, "below_conduction_band_eV": null}, {"charges": "+2/+1", "above_valence_band_eV": null, "below_conduction_band_eV": null}, {"charges": "+1/0", "above_valence_band_eV": null, "below_conduction_band_eV": null}, {"charges": "0/-1", "above_valence_band_eV": 3.25, "below_conduction_band_eV": 4.12}]}, "ground_state": {"method": "r²SCAN", "program": "our DFT code", "energy_above_hull_meV_per_atom": 78, "magnetic_order": "none"}, "notes_on_the_results": {"notes": ["VASP then ran DD-RSH-CAM on six of the defect's structures and on the perfect cell, with the atoms held. Those are the states that were stable in r²SCAN or might become so, and the hybrid hasn't tested any other charge. The valence-band top is the perfect cell's highest level, moved by r²SCAN's step from its k-point to the true top, and the gap of 7.4 eV is DD-RSH-CAM's by our DFT code. DD-RSH-CAM's share of exact exchange falls from 100% at short range to 22% at long range, which is the inverse of the crystal's electronic permittivity, and is half way between at 0.3 Å.", "The study in r²SCAN has these doubts. At a charge of +1 the second hole comes out 1.08 eV less deep than the first, but from plain r²SCAN, which tends to spread such carriers. So that charge may well lie lower, and its energy and levels aren't settled. Whether a charge more positive than +1 is stable isn't known, since that turns on an energy that this method can't give. The hybrid ran only on its structures, so a level beside a charge of +1 isn't settled here either.", "As the Fermi level rises through the gap, the defect's charge seems to go from +3 to +2, then +1, then 0, then −1. (+3/+2) isn't settled, and came out 0.16 eV above the valence-band top and 7.22 eV below the conduction-band bottom. (+2/+1) isn't settled, and came out 1.17 eV above the valence-band top and 6.21 eV below the conduction-band bottom. (+1/0) isn't settled, and came out 2.18 eV above the valence-band top and 5.20 eV below the conduction-band bottom. (0/−1) lies 3.25 eV above the valence-band top and 4.12 eV below the conduction-band bottom.", "Counting from the valence-band top, the study from r²SCAN's energies, in HSE06's gap of 6.5 eV, has (+3/+2) at 0.04 eV; (+2/+1) at 0.85 eV; (+1/0) unsettled at 1.89 eV; (0/−1) at 2.97 eV. That puts (+3/+2) 6.50 eV, (+2/+1) 5.68 eV and (0/−1) 3.56 eV below HSE06's conduction-band bottom. That study's energy at a charge of 0 isn't plain r²SCAN's, whose self-interaction tends to spread a carrier. The trapped hole's energy is taken from its orbital, as calculated in the same structure without that carrier. Not all of that study's levels are settled.", "At a charge of −1, it has 4 B at 1.79 Å, where N had 4 B at 1.56 Å. At a charge of 0, with one unpaired electron and 59% of the atoms' spin on one B and one Si, it has 4 B at 1.79 to 1.88 Å, where N had 4 B at 1.56 Å. At a charge of +1, with two unpaired electrons and 63% of the atoms' spin on one Si and three B, it has 4 B at 1.77 to 1.86 Å, where N had 4 B at 1.56 Å. At a charge of +2, with three unpaired electrons, it has 4 B at 1.88 Å, where N had 4 B at 1.56 Å. At a charge of +3, it has 4 B at 1.78 to 1.97 Å, where N had 4 B at 1.56 Å.", "At a charge of +1, DD-RSH-CAM leaves a force of 1.3 eV/Å, net of any in the perfect cell, on an atom, so that state might gain up to some tenths of an eV by relaxing. With self-interaction taken out, the study in r²SCAN traps a hole 2.97 eV from the valence-band top, at a charge of 0. Methods can differ by half an eV or more on such a carrier, even on one structure.", "That near the valence-band top, and at so high a charge, (+3/+2) may not lie in the gap at all, given the error of the correction for the cell's size.", "In r²SCAN another spin lay about as low at a charge of +2. The hybrid wasn't run with that spin, so such a charge may be more stable than it seems here.", "The remaining notes are on the crystal's structure and ground state.", "The crystal lies 78 meV per atom above another structure of this formula, a measured one (COD 9008997) in space group P6_3/mmc, whose strongest bonds, judged by their lengths, form layers."]}, "run_times": {"this_property": ["Our DFT code, r²SCAN DFPT permittivity and Born charges with their ground state (4 atoms, 486 k-points, further k-points of its own for the field's response): 8 s on 4 vCPUs (AMD EPYC).", "Our DFT code, RPA@r²SCAN dielectric matrix at one q-point with its ground state (4 atoms, 18 k-points, 212 empty bands, 150 eV screening cutoff): 2 s on 4 vCPUs (AMD EPYC).", "Our DFT code, DD-RSH-CAM single point (4 atoms, 320 k-points): 5 s on 16 vCPUs (AMD EPYC).", "Our DFT code, DD-RSH-CAM's screened stand-in single point with band energies, 2 runs (4 atoms, 320 k-points, bands at 1 k-point): 6 to 7 s each on 16 vCPUs (AMD EPYC).", "Our DFT code, r²SCAN single point (4 atoms, 486 k-points): 4 s on 4 vCPUs (AMD EPYC).", "Our DFT code, HSE06 single point with band energies, 2 runs (4 atoms, 320 k-points, bands at 1 k-point): 5 to 6 s each on 16 vCPUs (AMD EPYC).", "Our DFT code, r²SCAN single point with band energies (4 atoms, 1,008 k-points, bands at 4 k-points): 5 s on 4 vCPUs (AMD EPYC).", "Our DFT code, r²SCAN DFPT Γ-point phonons, permittivity and Born charges with their ground state (4 atoms, 486 k-points, further k-points of its own for the field's response): 9 s on 4 vCPUs (AMD EPYC).", "pydefect, finite-size charge corrections, 27 runs: 2 to 4 s each on 4 vCPUs (AMD EPYC), summing to 66 s.", "Its runs, timed or not, include those on the perfect crystal, and the semilocal search for the defect's structures."]}}